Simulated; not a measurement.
{"material": "amorphous SiO₂/largely crystalline HfO₂ with an oxide layer of 50% Dy and 50% Gd", "family": "dipole layers between amorphous silica and largely crystalline hafnia", "design": {"dopant": "Dy", "codopant": "Gd", "share": 50}, "added_cations_1e14_per_cm2": {"Dy": 3.63, "Gd": 3.63}, "method": "Learned potentials made this structure. NEP89 quenched the two films, and PET-MAD relaxed them, and then, with every mass set to 25 u, melted the middle of the stack at 5000 K, held it at 3200 K for 4.5 ps, cooled it to 1400 K in 9 ps and then to 100 K, and relaxed it. r²SCAN in VASP at 420 eV (PAW, Γ point, dipole correction) then relaxed it for up to 12 steps, towards 0.12 eV/Å. Atoms tagged 0 stayed where the potentials put them, and those tagged 2 moved as one body. A threshold shift is the vacuum step of a blank, which is the same stack with a layer of HfO₂, less this stack's. The learned potential is poor for open 4f shells, so it melted Y in place of Dy, and only the DFT relaxation tells the two apart. There Dy is trivalent, with its 4f electrons held in the core, so their levels are left out of the gap. The learned potential is poor for open 4f shells, so it melted Y in place of Gd, and only the DFT relaxation tells the two apart. There Gd is trivalent, with its 4f electrons held in the core, so their levels are left out of the gap. Our DFT code has no PAW file of Eu, Gd or Yb with 4f in the core, so VASP calculated these cells. The undoped ones are our DFT code's.", "check_against_measurements": "This method missed its check: for six elements, differences between mean shifts were 0.32 V off, where 0.25 was allowed and predicting no change gives 0.44. That supports a large change's direction, and not its size. The other quantities are unchecked. Measured with Dy alone, in other stacks: about −0.25 V from a 1 nm cap, of which an unknown share reached the interface (Van Elshocht et al., Journal of Vacuum Science and Technology B 27, 209, 2009). Measured with Gd alone, in other stacks: about −0.35 V from a cap of unknown dose, though +0.11 V without the gate's silicon overlayer (Caraveo-Frescas et al., Applied Physics Letters, 2012).", "limits": "There is no silicon channel, gate metal or fixed charge, and the layer was put at the interface by hand. The potentials have no explicit long-range electrostatics. PET-MAD's energies favour large dipoles more than r²SCAN's do, so it probably exaggerates differences between layers. The slab's free faces can set its gap. The melt's height is fixed by an assumed volume for each oxide, which the added thickness mostly repeats.", "note": "This is one small glass. Its step scatters from glass to glass by 0.6 to 1.2 V, depending on the layer, so only the mean of many is a prediction. A state's shares are of its weight inside VASP's PAW spheres, and another division would give other shares.", "caution": "Some of these results are doubtful; see the notes after them.", "zero_of_the_shifts": "The blank only adds HfO₂ to HfO₂, which should shift nothing, yet its vacuum step lies 0.26 ± 0.05 V from that of the stack with no layer, for an unknown cause. So the zero of these shifts is unsure by about that much, and those from the blank were mostly more negative than the measured ones.", "threshold_shift_of_all_cells_V": {"mean": -0.397, "standard_error": 0.07, "cells": 128, "mean_from_the_stack_with_no_layer": -0.133}, "r2SCAN": {"vacuum_step_hafnia_less_silica_eV": -1.34, "slab_gap_eV": 3.708, "highest_filled_state_shares": {"O": 0.92, "Si": 0.0, "Hf": 0.08, "Gd": 0.0, "Dy": 0.0}, "lowest_empty_state_shares": {"O": 0.12, "Si": 0.0, "Hf": 0.86, "Gd": 0.01, "Dy": 0.0}, "threshold_shift_V": 0.25, "largest_force_left_eV_per_angstrom": 0.082, "dopants": {"Dy": {"effective_coordination_number": 5.01, "oxygen_bond_angstrom": 2.26, "share_of_its_oxygens_on_Si": 0.59, "share_of_its_oxygens_on_Hf": 0.41}, "Gd": {"effective_coordination_number": 5.02, "oxygen_bond_angstrom": 2.26, "share_of_its_oxygens_on_Si": 0.57, "share_of_its_oxygens_on_Hf": 0.48}}, "Si_O_Si_bridges": 40, "oxygens_on_one_Si": 16, "O_O_bonds": 0}, "structure_from_the_learned_potentials": {"cell_angstrom": [10.5, 10.5, 30.0], "elements": "O O O Si O O Si Si O O O O O O Si O O Si Si O O O Si O O Si Si Si Si O O O Si Si O O O O O O O O O Si O Si O O O O O O Si Si Si O Si O Si O Si O O Si O Si Si O O O O O O O Hf Hf O O O Hf O O O Hf O Hf Hf O O O O Hf O Hf O O Hf O Hf O Hf O O Hf O Hf O O O O O O Hf O O O O Hf Hf Hf O O O O O Hf O Hf O O O Hf Hf Hf O O Hf O Hf O O O O O O O Gd O Dy Dy Gd O Dy O O O O Gd O O O O Gd Dy", "tags": "01010100010011000111100111110000001010000111001100110011100000001111001121211112211112222111111121111222212212222111221122211112121121122122112111111111111111111111", "positions_angstrom": [[1.491, 1.993, 9.119], [2.436, 3.906, 10.721], [9.067, 2.102, 5.613], [6.109, 9.44, 11.176], [9.126, 8.83, 7.771], [5.875, 2.545, 12.031], [10.117, 4.784, 8.495], [3.852, 3.66, 6.782], [1.049, 8.034, 7.837], [5.185, 8.327, 10.416], [8.272, 7.332, 5.77], [5.706, 0.946, 8.34], [3.982, 1.912, 10.284], [0.095, 10.221, 9.265], [5.2, 6.271, 7.397], [8.322, 10.027, 5.575], [3.523, 3.583, 8.342], [0.773, 0.915, 10.152], [2.731, 5.125, 11.743], [2.841, 4.558, 13.251], [7.766, 1.904, 18.21], [2.605, 4.09, 5.87], [10.39, 8.672, 8.773], [1.786, 0.246, 11.164], [1.334, 6.04, 11.646], [6.998, 3.264, 11.067], [8.181, 1.374, 15.1], [9.901, 3.463, 11.419], [1.323, 4.971, 6.244], [8.034, 4.657, 5.967], [4.728, 7.453, 6.391], [4.507, 6.543, 8.844], [7.152, 0.854, 9.091], [3.943, 8.838, 6.687], [2.564, 8.033, 10.427], [4.949, 4.838, 6.692], [10.051, 4.5, 10.103], [9.481, 3.463, 7.791], [6.614, 1.457, 5.894], [8.233, 0.871, 7.872], [0.058, 4.29, 5.505], [7.15, 10.103, 10.128], [3.604, 9.247, 14.816], [3.893, 7.899, 9.505], [1.112, 4.947, 7.872], [1.286, 8.006, 6.225], [7.354, 2.217, 9.893], [3.514, 1.622, 12.92], [4.82, 10.1, 6.26], [6.773, 6.34, 7.658], [6.542, 4.698, 10.566], [10.424, 7.768, 10.14], [9.26, 3.594, 6.174], [5.319, 1.043, 6.75], [2.834, 2.824, 9.577], [3.975, 6.067, 11.483], [4.594, 1.609, 11.744], [9.29, 6.03, 7.855], [9.034, 8.709, 6.146], [0.013, 8.662, 5.497], [8.076, 6.075, 6.774], [2.578, 8.879, 5.836], [1.52, 6.485, 5.747], [8.101, 0.973, 6.249], [6.804, 8.521, 12.305], [2.149, 6.86, 16.643], [1.184, 7.604, 11.168], [0.962, 8.237, 12.645], [3.565, 8.89, 8.266], [4.25, 2.17, 6.354], [5.051, 0.01, 11.791], [8.356, 3.461, 11.931], [6.84, 5.412, 23.797], [6.033, 0.429, 19.879], [4.128, 5.649, 23.897], [3.937, 0.045, 19.854], [5.598, 8.814, 17.342], [1.913, 7.067, 20.719], [5.904, 5.037, 16.411], [4.245, 1.747, 23.936], [8.152, 0.298, 23.939], [5.38, 3.301, 20.349], [8.356, 9.278, 17.435], [8.981, 7.356, 17.149], [3.28, 8.967, 18.829], [6.91, 7.34, 23.11], [1.346, 3.605, 22.328], [5.207, 7.362, 24.33], [10.426, 3.53, 23.916], [7.615, 6.43, 18.527], [4.971, 6.315, 19.238], [1.349, 4.395, 18.825], [9.973, 7.349, 19.053], [4.162, 4.772, 20.021], [8.107, 1.445, 21.503], [7.256, 7.188, 15.917], [9.503, 9.12, 23.732], [1.313, 9.987, 20.392], [3.002, 2.099, 17.405], [3.796, 6.918, 16.582], [7.094, 2.237, 19.99], [7.969, 8.098, 24.503], [8.255, 6.222, 21.966], [9.118, 5.149, 23.491], [5.635, 1.996, 22.503], [1.376, 8.35, 19.383], [2.659, 2.156, 22.855], [4.838, 5.436, 22.082], [9.82, 8.072, 15.323], [2.274, 5.062, 23.334], [2.923, 0.038, 24.096], [8.427, 9.053, 22.022], [6.33, 3.918, 22.349], [3.143, 3.05, 15.594], [1.621, 6.159, 18.001], [2.244, 4.271, 20.623], [10.202, 6.809, 23.976], [4.118, 8.976, 23.566], [5.779, 6.751, 17.506], [6.746, 10.486, 17.63], [4.576, 3.697, 24.411], [5.436, 0.057, 24.057], [7.963, 3.336, 23.395], [9.828, 4.404, 19.06], [3.372, 4.069, 18.283], [8.812, 5.818, 20.064], [7.656, 4.112, 20.703], [9.33, 1.841, 23.273], [1.005, 2.962, 17.532], [0.15, 0.392, 23.884], [2.979, 1.633, 19.432], [3.62, 9.451, 16.722], [6.772, 0.156, 22.431], [7.434, 5.164, 14.975], [2.114, 0.411, 16.803], [2.821, 7.39, 23.792], [1.632, 0.26, 22.363], [1.606, 8.386, 16.916], [1.238, 6.867, 22.585], [5.743, 8.811, 22.163], [0.316, 1.903, 21.814], [10.462, 5.197, 21.822], [0.78, 8.836, 22.699], [3.553, 10.048, 21.76], [0.199, 3.922, 12.78], [4.601, 0.672, 17.529], [6.039, 6.29, 11.808], [1.737, 6.066, 15.311], [0.132, 6.274, 13.769], [1.828, 2.618, 13.806], [2.634, 9.936, 12.954], [10.257, 1.932, 10.968], [0.311, 10.141, 15.718], [9.163, 5.35, 16.251], [5.802, 5.385, 13.782], [8.424, 6.364, 13.581], [8.568, 0.22, 14.027], [4.014, 4.987, 15.086], [7.943, 3.038, 15.068], [9.521, 1.373, 16.087], [6.871, 0.69, 15.822], [1.214, 0.557, 14.085], [9.291, 3.267, 17.134], [7.897, 8.605, 14.252]]}, "structure_after_r2SCAN": {"cell_angstrom": [10.5, 10.5, 30.0], "elements": "O O O Si O O Si Si O O O O O O Si O O Si Si O O O Si O O Si Si Si Si O O O Si Si O O O O O O O O O Si O Si O O O O O O Si Si Si O Si O Si O Si O O Si O Si Si O O O O O O O Hf Hf O O O Hf O O O Hf O Hf Hf O O O O Hf O Hf O O Hf O Hf O Hf O O Hf O Hf O O O O O O Hf O O O O Hf Hf Hf O O O O O Hf O Hf O O O Hf Hf Hf O O Hf O Hf O O O O O O O Gd O Dy Dy Gd O Dy O O O O Gd O O O O Gd Dy", "tags": "01010100010011000111100111110000001010000111001100110011100000001111001121211112211112222111111121111222212212222111221122211112121121122122112111111111111111111111", "positions_angstrom": [[1.491, 1.993, 9.119], [2.407, 3.903, 10.687], [9.067, 2.102, 5.613], [6.103, 9.45, 11.13], [9.126, 8.83, 7.771], [5.855, 2.58, 12.019], [10.117, 4.784, 8.495], [3.852, 3.66, 6.782], [1.049, 8.034, 7.837], [5.146, 8.353, 10.403], [8.272, 7.332, 5.77], [5.706, 0.946, 8.34], [3.985, 1.918, 10.271], [0.084, 10.219, 9.272], [5.2, 6.271, 7.397], [8.322, 10.027, 5.575], [3.523, 3.583, 8.342], [0.744, 0.937, 10.141], [2.714, 5.116, 11.708], [2.826, 4.505, 13.19], [7.657, 1.943, 18.06], [2.605, 4.09, 5.87], [10.39, 8.672, 8.773], [1.767, 0.3, 11.156], [1.314, 6.022, 11.619], [6.973, 3.272, 11.036], [8.102, 1.426, 14.924], [9.871, 3.483, 11.406], [1.323, 4.971, 6.244], [8.034, 4.657, 5.967], [4.728, 7.453, 6.391], [4.507, 6.543, 8.844], [7.152, 0.854, 9.091], [3.943, 8.838, 6.687], [2.529, 8.049, 10.43], [4.949, 4.838, 6.692], [10.033, 4.519, 10.1], [9.481, 3.463, 7.791], [6.614, 1.457, 5.894], [8.233, 0.871, 7.872], [0.058, 4.29, 5.505], [7.16, 10.069, 10.076], [3.744, 9.274, 14.728], [3.864, 7.892, 9.506], [1.112, 4.947, 7.872], [1.286, 8.006, 6.225], [7.368, 2.188, 9.918], [3.505, 1.599, 12.898], [4.82, 10.1, 6.26], [6.773, 6.34, 7.658], [6.508, 4.669, 10.453], [10.391, 7.747, 10.122], [9.26, 3.594, 6.174], [5.319, 1.043, 6.75], [2.833, 2.816, 9.566], [3.948, 6.074, 11.439], [4.591, 1.62, 11.734], [9.29, 6.03, 7.855], [9.034, 8.709, 6.146], [0.013, 8.662, 5.497], [8.076, 6.075, 6.774], [2.578, 8.879, 5.836], [1.52, 6.485, 5.747], [8.101, 0.973, 6.249], [6.803, 8.531, 12.245], [2.15, 6.912, 16.52], [1.146, 7.58, 11.153], [0.9, 8.21, 12.622], [3.565, 8.89, 8.266], [4.25, 2.17, 6.354], [5.083, 0.04, 11.751], [8.322, 3.51, 11.904], [6.682, 5.519, 23.585], [5.942, 0.524, 19.807], [3.97, 5.756, 23.685], [3.882, 0.104, 19.706], [5.587, 8.875, 17.256], [1.848, 7.177, 20.561], [5.92, 5.074, 16.321], [4.087, 1.853, 23.724], [7.994, 0.404, 23.727], [5.28, 3.447, 20.176], [8.328, 9.345, 17.206], [8.933, 7.406, 17.0], [3.222, 9.025, 18.695], [6.752, 7.446, 22.899], [1.188, 3.712, 22.116], [5.048, 7.469, 24.118], [10.268, 3.636, 23.704], [7.58, 6.478, 18.351], [4.918, 6.37, 19.063], [1.287, 4.449, 18.6], [9.924, 7.41, 18.861], [4.035, 4.881, 19.845], [7.967, 1.563, 21.326], [7.214, 7.233, 15.771], [9.344, 9.226, 23.52], [1.17, 10.047, 20.191], [2.938, 2.108, 17.287], [3.793, 6.982, 16.466], [6.971, 2.332, 19.816], [7.811, 8.204, 24.292], [8.097, 6.329, 21.754], [8.96, 5.256, 23.279], [5.477, 2.102, 22.292], [1.316, 8.419, 19.196], [2.501, 2.262, 22.643], [4.68, 5.543, 21.87], [9.804, 8.09, 15.201], [2.116, 5.168, 23.122], [2.765, 0.145, 23.884], [8.269, 9.16, 21.81], [6.172, 4.024, 22.137], [3.103, 2.996, 15.477], [1.625, 6.254, 17.901], [2.104, 4.353, 20.415], [10.043, 6.916, 23.765], [3.96, 9.083, 23.354], [5.765, 6.813, 17.362], [6.72, 10.548, 17.466], [4.417, 3.803, 24.199], [5.278, 0.164, 23.845], [7.805, 3.443, 23.183], [9.796, 4.481, 18.889], [3.301, 4.107, 18.1], [8.751, 5.86, 19.909], [7.575, 4.192, 20.503], [9.172, 1.948, 23.062], [0.948, 2.989, 17.339], [-0.008, 0.498, 23.672], [2.9, 1.677, 19.298], [3.621, 9.489, 16.615], [6.614, 0.263, 22.219], [7.387, 5.212, 14.844], [2.082, 0.419, 16.694], [2.663, 7.496, 23.58], [1.474, 0.366, 22.151], [1.604, 8.439, 16.732], [1.08, 6.973, 22.373], [5.585, 8.917, 21.951], [0.163, 2.012, 21.608], [10.306, 5.312, 21.61], [0.622, 8.942, 22.488], [3.397, 10.15, 21.577], [0.164, 3.924, 12.772], [4.571, 0.718, 17.428], [6.065, 6.295, 11.726], [1.73, 6.076, 15.22], [0.061, 6.259, 13.745], [1.792, 2.563, 13.729], [2.647, 9.86, 12.884], [10.22, 1.952, 10.949], [0.254, 10.166, 15.664], [9.171, 5.42, 16.039], [5.769, 5.352, 13.681], [8.359, 6.396, 13.447], [8.456, 0.275, 13.841], [3.985, 4.957, 15.032], [7.876, 3.094, 14.913], [9.445, 1.402, 15.914], [6.793, 0.756, 15.674], [1.214, 0.484, 14.029], [9.222, 3.311, 16.976], [7.888, 8.649, 14.141]]}, "notes_on_the_results": {"known_limit": "Where our DFT code holds a lanthanide's 4f shell in the core, it uses pslibrary's PAW files with an added f projector. That projector was set by agreement with VASP, so a repeat in VASP isn't wholly independent. "}, "run_times": ["melt and quench of 2 cells with the learned potential PET-MAD, 64 runs (164 atoms): 2,118 to 5,476 s each on 4 vCPUs (AMD EPYC, Intel Xeon).", "r²SCAN relaxation in VASP, 128 runs (164 atoms): 1,031 to 5,583 s each on 16 vCPUs (AMD EPYC, Intel Xeon).", "HSE06 single point in VASP, 4 runs (164 atoms): 1,487 to 2,239 s each on 16 vCPUs (AMD EPYC)."]}